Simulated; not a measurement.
{"formula": "KLiSrCl4", "space_group": "P2_1/m", "property": "relaxed structure and formation energy", "method": {"name": "r²SCAN+rVV10", "program": "dft"}, "notes": ["A learned potential took the relaxation's first steps, and DFT finished it. No distortion of lower symmetry was looked for, except any that an order of spins or orbitals brings, so the crystal may be unstable against one.", "The hull is built from a list of measured and predicted phases of these elements, in the same method. Most of those were relaxed by a learned potential and then loosely by DFT, which in a few left the potential's cell as it was.", "A label such as Cl1 counts that element's sites, in the structure's order.", "The formation energy is relative to bcc K, bcc Li, fcc Sr (ferromagnetic in r²SCAN+rVV10, unlike the real metal; the moments lower that metal by about 8 meV per Sr atom) and Cl₂ molecules.", "Our list of phases has no other structure of this formula, so none was compared.", "The gap of a halide in r²SCAN+rVV10 is typically 25 to 35% too narrow, by our tests."], "structure": {"cell": {"a": 6.746, "b": 6.72, "c": 8.462, "beta": 108.54}, "sites": [["K", "2e", 0.2402, 0.25, 0.4373], ["Li", "2e", 0.7271, 0.25, 0.8051], ["Sr", "2e", 0.2717, 0.25, 0.9436], ["Cl", "2e", 0.9277, 0.25, 0.6353], ["Cl", "2e", 0.9291, 0.25, 0.0819], ["Cl", "4f", 0.5087, 0.4959, 0.2309]], "relaxed_in": "r²SCAN+rVV10", "before_relaxation": {"source": "a calculated one from the Alexandria database", "space_group": "P2_1/m", "cell": {"a": 6.932, "b": 6.975, "c": 8.675, "beta": 107.97}, "sites": [["K", "2e", 0.2322, 0.25, 0.4362], ["Li", "2e", 0.7369, 0.25, 0.8129], ["Sr", "2e", 0.2788, 0.25, 0.9463], ["Cl", "2e", 0.9421, 0.25, 0.6476], ["Cl", "2e", 0.9437, 0.25, 0.0818], ["Cl", "4f", 0.4991, 0.5003, 0.2226]]}}, "values": {"formation_energy_eV_per_atom": -2.48, "energy_above_hull_meV_per_atom": 46, "cohesive_energy_eV_per_atom": 3.87, "band_gap_eV": 5.74, "gap_is_direct": true, "least_direct_gap_eV": 5.74, "density_g_per_cm3": 2.52, "volume_Å3_per_atom": 25.98, "magnetic_order": "none", "dimensions_of_bonding": 3, "is_polar": false, "nearest_neighbours_Å": {"Li–Cl": 2.26, "Sr–Cl": 2.89, "K–Cl": 3.07}, "neighbours": {"K": "8 Cl at 3.07 to 3.54 Å", "Li": "4 Cl (1 at 2.26, 2 at 2.29 and 1 at 2.31 Å) [LiCl₄ tetrahedron, angles 97 to 116°]", "Sr": "8 Cl (6 at 2.89 to 2.95 and 2 at 3.60 Å) and 2 Li at 3.48 and 3.62 Å [1 more Cl at 4.21 Å]", "Cl1": "1 Li at 2.26 Å, 1 Sr at 2.89 Å and 3 K (1 at 3.08 and 2 at 3.54 Å)", "Cl2": "1 Li at 2.31 Å, 3 Sr (1 at 2.90 and 2 at 3.60 Å) and 1 K at 3.07 Å", "Cl3": "1 Li at 2.29 Å, 2 Sr at 2.95 Å and 2 K at 3.26 and 3.33 Å"}, "shortest_distances_of_other_pairs_Å": {"K–Li": 3.74}, "lowest_mixture_of_other_formulas": [{"formula": "KSr2Cl5", "space_group": "P2_1/c", "share_of_atoms": 0.571, "formation_energy_eV_per_atom": -2.785, "structure_is_from": "the Materials Project"}, {"formula": "LiCl", "space_group": "Fm-3m", "share_of_atoms": 0.286, "formation_energy_eV_per_atom": -2.126, "structure_is_from": "the Materials Project"}, {"formula": "KCl", "space_group": "Fm-3m", "share_of_atoms": 0.143, "formation_energy_eV_per_atom": -2.288, "structure_is_from": "the Materials Project"}], "energy_above_that_mixture_meV_per_atom": 46}, "notes_on_the_results": {"notes": ["Through its 4 Cl, Li shares edges with 4 Sr. Through its 8 Cl, Sr shares edges with 4 Li and 4 Sr, and corners with 2 Sr. That count leaves out K.", "No moments survive from a start with parallel spins.", "The band gap is direct, at Γ."], "on_the_method": {"known_error": "On compounds with a large volume per atom in our tests, it missed measured formation enthalpies by 0.06 eV per atom and volumes by 1.7% on average. Its competing phases and elements may have used any of our builds. Put on one zero, their energies agreed within 0.13 meV per atom in nine of ten, but about one magnetic run in fifty ended in another state."}}, "run_times": {"relaxation_and_ground_state": ["The learned potential PET-MAD, first guess at the structure, which DFT may not use (14 atoms): 16 s on 4 vCPUs (AMD EPYC).", "r²SCAN+rVV10 single point (14 atoms, 24 k-points, spin-polarised): 23 s on 4 vCPUs (Intel Xeon).", "r²SCAN+rVV10 single point (14 atoms, 120 k-points): 14 s on 16 vCPUs (Intel Xeon).", "r²SCAN+rVV10 relaxation (14 atoms, 24 k-points, 6 steps): 9 s on 16 vCPUs (Intel Xeon).", "r²SCAN+rVV10 single point with band energies, 2 runs (14 atoms, 24 k-points): 9 s (bands at 26 k-points) and 20 s (bands at 84 k-points) on 16 vCPUs (Intel Xeon).", "Together these used 16 vCPU-minutes."]}}